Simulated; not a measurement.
{"formula": "Sr3Ga3Ge2SbO14", "space_group": "P321", "property": "effective masses", "method": {"name": "r²SCAN without spin–orbit coupling or phonons, as the bare bands' conductivity masses, averaged over each edge's carriers at 300 K", "program": "The DFT code and BoltzTraP2 26.3.1", "known_error": "We have no test on bands as narrow as its holes', whose masses depend strongly on the functional, and whose real carriers often hop as small polarons, while in our tests the electrons' masses of 12 semiconductors were 8% off HSE06's."}, "notes": ["A carrier's mass is the harmonic mean over directions.", "The distance to the next band is the least at one k-point, among the states within 0.1 eV of the edge.", "Coordinates of k are in the reciprocal axes of the conventional cell.", "The remaining notes are on the crystal's structure and ground state.", "The gap in r²SCAN is typically 20 to 30% too narrow, by our tests."], "structure": {"cell": {"a": 8.38, "c": 5.13}, "sites": [["Sr", "3e", 0.4284, 0, 0], ["Ga", "3f", 0.7548, 0, 0.5], ["Ge", "2d", "1/3", "2/3", 0.4715], ["Sb", "1a", 0, 0, 0], ["O", "2d", "1/3", "2/3", 0.8059], ["O", "6g", 0.0897, 0.2187, 0.769], ["O", "6g", 0.16, 0.6974, 0.3239]], "relaxed_in": "r²SCAN", "starting_structure": "a calculated one from the Materials Cloud three-dimensional crystals database, as copied in the data set Massive Atomic Diversity"}, "values": {"electron_mass_mₑ": 0.4, "electron_masses_by_direction_mₑ": {"in the ab plane": 0.4, "along c": 0.39}, "electron_density_of_states_mass_mₑ": 0.39, "effective_density_of_conduction_states_at_300_K_per_cm3": 6.1e+18, "conduction_bottom_at": "Γ", "distance_to_the_next_conduction_band_eV": 2.62, "hole_mass_mₑ": 7.4, "hole_masses_by_direction_mₑ": {"in the ab plane": 8.5, "along c": 5.9}, "hole_density_of_states_mass_mₑ": 10, "effective_density_of_valence_states_at_300_K_per_cm3": 8.5e+20, "valence_top_at": "near k = (0, 0, 0.4)", "distance_to_the_next_valence_band_eV": 0.0}, "ground_state": {"method": "r²SCAN", "program": "dft", "energy_above_hull_meV_per_atom": 0, "magnetic_order": "none"}, "run_times": {"this_property": ["r²SCAN single point with band energies, 5 runs (23 atoms, 36 k-points): from 14 s (bands at 31 k-points) to 67 s (bands at 320 k-points) on 16 vCPUs (AMD EPYC), summing to 3.1 min.", "r²SCAN single point with band energies (23 atoms, 36 k-points, bands at 1 k-point): 17 s on 4 vCPUs (AMD EPYC).", "BoltzTraP2, band interpolation and Boltzmann transport (23 atoms, 9 bands, 223 irreducible k-points): 5 s on 4 vCPUs (AMD EPYC).", "Together these used 51 vCPU-minutes."]}}